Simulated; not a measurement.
{"formula": "CaP", "space_group": "P-62m", "property": "elastic stiffness", "method": {"name": "r²SCAN, from the stresses under strains of about 1% with the atoms relaxed, at 0 K", "program": "dft", "known_error": "In our tests of r²SCAN on semiconductors and insulators without moments, the bulk modulus was typically 6% from the measured one (167 crystals), and the shear modulus 4%, mostly too high (57)."}, "notes": ["The constants are the independent ones, in Voigt's notation, with x along a and y in the plane of a and b.", "The first three moduli are a polycrystal's, as Hill's means of Reuss's and Voigt's bounds, and they give the sound speeds and the Debye temperature. The hydrostatic bulk modulus is a single crystal's, in the limit of zero pressure. The minimum conductivity is Cahill's estimate of what vibrations alone would carry in the same solid fully disordered, at high temperature, and isn't the crystal's.", "An elastically stable crystal can still have unstable vibrations."], "structure": {"cell": {"a": 7.636, "c": 5.725}, "sites": [["Ca", "3f", 0.3083, 0, 0], ["Ca", "3g", 0.6428, 0, 0.5], ["P", "2e", 0, 0, 0.3042], ["P", "4h", "1/3", "2/3", 0.2008]], "relaxed_in": "r²SCAN", "starting_structure": "a calculated one from the Materials Project"}, "values": {"bulk_modulus_GPa": 56.5, "shear_modulus_GPa": 36.5, "young_modulus_GPa": 90.0, "poisson_ratio": 0.23, "elastically_stable": true, "elastic_constants_GPa": {"C11": 106, "C12": 38.0, "C13": 26.9, "C33": 114, "C44": 35.6}, "density_g_per_cm3": 2.45, "hydrostatic_bulk_modulus_GPa": 56.5, "bulk_modulus_bounds_GPa": [56.5, 56.5], "shear_modulus_bounds_GPa": [36.3, 36.6], "universal_anisotropy_index": 0.04, "bulk_over_shear_modulus": 1.55, "young_moduli_along_x_y_z_GPa": [89.5, 89.5, 104], "linear_compressibilities_along_x_y_z_per_TPa": [5.82, 5.82, 6.05], "longitudinal_sound_speed_km_per_s": 6.55, "transverse_sound_speed_km_per_s": 3.86, "mean_sound_speed_km_per_s": 4.28, "debye_temperature_K": 441, "minimum_lattice_thermal_conductivity_W_per_m_K": 0.95}, "ground_state": {"method": "r²SCAN", "program": "dft", "energy_above_hull_meV_per_atom": 0, "magnetic_order": "none"}, "notes_on_the_results": {"notes": ["The remaining notes are on the crystal's structure and ground state.", "At its size, the gap in r²SCAN is typically 20 to 40% too narrow, by our tests, and can be under half the real one."]}, "run_times": {"this_property": ["r²SCAN relaxation in a fixed cell for the elastic constants, 4 runs (12 atoms, 252 k-points, 4 steps): 14 to 53 s each on 16 vCPUs (AMD EPYC), summing to 2.2 min."]}}